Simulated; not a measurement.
{"formula": "Mn2SiSe4", "space_group": "Pnma", "property": "lattice thermal conductivity", "of": {"temperature_K": 300}, "method": {"name": "the phonons' Boltzmann equation with three-phonon, four-phonon and isotope scattering but none by spins, and wave-like tunnelling between branches, on forces from r²SCAN", "program": "The DFT code, phono3py 4.13 and FourPhonon 1.3, with our own scripts for the force constants", "known_error": "In our test of r²SCAN near 300 K on 44 crystals that are bonded in three dimensions, it lay typically 13% above single crystals' measured values and 50% above polycrystals', and one in ten was off by a factor of 2. None of those was a metal or a magnet, or held hydrogen."}, "notes": ["The crystal is taken as perfectly ordered, and any mixing of its elements on one kind of site, as in a solid solution, would usually lower the conductivity, and greatly if their masses differ widely.", "The conductivity is a mean over directions, for the perfect lattice as it is at 0 K, whether or not that survives to this temperature.", "The force constants were fitted to the forces in 50 randomly displaced supercells, with Born charges found by perturbation theory with PBEsol+U, on the crystal as relaxed in that, with a U of 3.9 eV on Mn.", "The forces are those of the antiferromagnetic state that was calculated, at 0 K. Heat that the spins carry is left out, and so is their scattering of phonons. That scattering would lower the lattice's part, above all where the spins are disordered. In our test at 300 K, MnF₂, MnO and MnTe, and NiO and Fe₂O₃ with a U, came out at 0.7 to 1.4 times their measured conductivities, but Cr₂O₃ at 3.4 times.", "The strongest bonds set the cubic forces' share, which says little of a loosely held atom.", "The carriers' medians are weighted by the heat that each mode carries, and that of the free path needn't be the product of the other two. These medians follow whichever modes still carry the heat, so more scattering can raise them.", "Branches are counted from the lowest at each wavevector.", "The phonons' mesh has 189 wavevectors, and a listed mode's share of the heat is that of all its equivalent wavevectors together. The modes nearest Γ also stand for the longer waves that the mesh misses, so their shares, and those of the lowest frequencies, depend on the mesh.", "Tunnelling between branches is in the conductivity, and is left out of the shares of the heat and of the medians.", "The grains' walls are taken to scatter every phonon. The values by axis within one grain have the bulk crystal's tunnelling.", "An element's sites are numbered in the order in which the structure lists them.", "The heat capacity and the diffusivity too are the vibrations' alone.", "Wavevectors q are in the reciprocal axes of the conventional cell.", "The remaining notes are on the crystal's structure and ground state.", "r²SCAN can choose the wrong magnetic order, or give one to a crystal that really has none."], "caution": "The crystal's structure or ground state is in some doubt; see the notes after the results.", "structure": {"cell": {"a": 13.281, "b": 7.755, "c": 6.238}, "sites": [["Mn", "4a", 0, 0, 0], ["Mn", "4c", 0.2313, 0.25, 0.4926], ["Si", "4c", 0.4114, 0.25, 0.9058], ["Se", "4c", 0.0696, 0.25, 0.7421], ["Se", "4c", 0.4077, 0.25, 0.2673], ["Se", "8d", 0.1679, 0.5191, 0.2493]], "relaxed_in": "r²SCAN", "starting_structure": "a calculated one from the Materials Project"}, "values": {"conductivity_W_per_m_K": 1.8, "conductivity_by_axis_W_per_m_K": {"a": 1.3, "b": 1.7, "c": 2.5}, "isotopically_pure_conductivity_W_per_m_K": 1.8, "conductivity_in_100_nm_grains_W_per_m_K": 1.4, "conductivity_by_axis_within_one_100_nm_grain_W_per_m_K": {"a": 1.0, "b": 1.3, "c": 1.8}, "frequency_below_which_heat_is_carried_in_100_nm_grains_cm-1": {"50%": 47, "90%": 120}, "percent_of_heat_by_the_lowest_three_branches_in_100_nm_grains": 52, "lattice_thermal_diffusivity_mm2_per_s": 1.1, "isochoric_heat_capacity_MJ_per_m3_K": 1.68, "heat_carriers": {"median_free_path_nm": 23, "median_speed_km_per_s": 2.1, "median_lifetime_ps": 9.3, "percent_of_heat_capacity_that_carries_half_the_heat": 0.77}, "frequency_below_which_heat_is_carried_cm-1": {"50%": 39, "90%": 108}, "percent_of_heat_by_frequency_cm-1": {"0 to 40": 51, "40 to 60": 24, "60 to 80": 8, "80 to 100": 6, "100 to 120": 4, "120 to 140": 3, "over 140": 5}, "percent_of_heat_by_branch": {"1": 17, "2": 26, "3": 19, "4": 4, "5": 6, "6": 1, "7 to 84": 27}, "modes_that_carry_the_most_heat": [{"branch": 3, "at": "q = (0, 0, 1/9)", "equivalent_wavevectors": 2, "frequency_cm-1": 30, "speed_km_per_s": 5.0, "lifetime_ps": 46, "percent_of_heat": 7.6}, {"branch": 2, "at": "q = (1/3, 0, 1/9)", "equivalent_wavevectors": 4, "frequency_cm-1": 26, "speed_km_per_s": 2.5, "lifetime_ps": 46, "percent_of_heat": 4.5}, {"branch": 2, "at": "q = (0, 1/7, 1/9)", "equivalent_wavevectors": 4, "frequency_cm-1": 22, "speed_km_per_s": 2.5, "lifetime_ps": 55, "percent_of_heat": 4.3}, {"branch": 2, "at": "q = (1/3, 1/7, 1/9)", "equivalent_wavevectors": 8, "frequency_cm-1": 30, "speed_km_per_s": 2.4, "lifetime_ps": 22, "percent_of_heat": 3.4}, {"branch": 3, "at": "q = (0, 1/7, 0)", "equivalent_wavevectors": 2, "frequency_cm-1": 25, "speed_km_per_s": 3.9, "lifetime_ps": 30, "percent_of_heat": 3.3}, {"branch": 3, "at": "q = (0, 1/7, 1/9)", "equivalent_wavevectors": 4, "frequency_cm-1": 37, "speed_km_per_s": 4.3, "lifetime_ps": 10, "percent_of_heat": 2.4}, {"branch": 5, "at": "q = (1/3, 1/7, 1/9)", "equivalent_wavevectors": 8, "frequency_cm-1": 48, "speed_km_per_s": 3.5, "lifetime_ps": 6.3, "percent_of_heat": 2.1}, {"branch": 5, "at": "q = (1/3, 1/7, 0)", "equivalent_wavevectors": 4, "frequency_cm-1": 42, "speed_km_per_s": 3.5, "lifetime_ps": 9.5, "percent_of_heat": 1.9}], "heat_capacity_weighted_anharmonic_linewidth_percent_of_frequency": 2.6, "cubic_forces_at_classical_thermal_displacements_percent_of_harmonic": 19, "four_phonon_percent_of_heat_carrying_phonons_scattering": 8, "tunnelling_percent_of_conductivity": 16}, "ground_state": {"method": "r²SCAN", "program": "dft", "energy_above_hull_meV_per_atom": 7, "magnetic_order": "antiferromagnetic"}, "notes_on_the_results": {"notes": ["The conductivity would be 7% higher without four-phonon scattering, and unchanged in the relaxation-time approximation.", "Our own correction for the longest sound waves, which phono3py's mesh samples poorly, gives 13% of the conductivity.", "Tunnelling isn't calculated again for the mean values without four-phonon scattering, with one isotope of each element and in grains, but is held at 0.28 W/(m K).", "By the fitted force constants, the lowest optical mode at Γ is 42 cm⁻¹, moving the atoms mostly along b, with 69% of its kinetic energy on Se (31% on Se1 and 22% on Se2) and 27% on Mn (26% on Mn1); and the lowest mode of the waves that double the cell, at q = (1/2, 0, 0), is 26 cm⁻¹, moving the atoms mostly along c, with 68% of its kinetic energy on Se (33% on Se3 and 17% on Se1) and 26% on Mn (14% on Mn1 and 12% on Mn2). Under 40 cm⁻¹ the fit can be off by tens of cm⁻¹, and can hide a weak instability.", "A separate calculation of its harmonic spectrum, by frozen waves, found no imaginary mode at its own wavevectors.", "The remaining notes are on the crystal's structure and ground state.", "Without a U, the gap in r²SCAN of a compound with moments on an open d shell can be several times too narrow."]}, "run_times": {"this_property": ["Drawing of randomly displaced supercells: 3 s on 4 vCPUs (Intel Xeon).", "r²SCAN single point, 54 runs (spin-polarised): from 45 s (112 atoms, 2 k-points) to 3.7 min (112 atoms, 6 k-points) on 16 vCPUs (AMD EPYC), summing to 96 min.", "PBEsol+U single point (28 atoms, 18 k-points, spin-polarised): 45 s on 4 vCPUs (AMD EPYC).", "PBEsol+U single point (28 atoms, 72 k-points, spin-polarised): 40 s on 16 vCPUs (AMD EPYC).", "PBEsol+U relaxation (28 atoms, 18 k-points, spin-polarised, 5 steps): 51 s on 16 vCPUs (AMD EPYC).", "PBEsol+U single point with band energies, 2 runs (28 atoms, 72 k-points, spin-polarised): 43 s (bands at 5 k-points) and 75 s (bands at 42 k-points) on 16 vCPUs (AMD EPYC).", "PBEsol+U DFPT permittivity and Born charges with their ground state (28 atoms, 40 k-points, 192-point k-mesh for the field's response in a reduced basis, spin-polarised): 16 min on 32 vCPUs (AMD EPYC).", "phono3py and FourPhonon, phonon Boltzmann transport with three-phonon scattering and randomly sampled four-phonon processes, after a fit of force constants to given forces (28 atoms, 189 three-phonon q-points): 5.6 min on 16 vCPUs (AMD EPYC).", "Together these used 36 vCPU-hours."]}}